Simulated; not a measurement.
{"formula": "CaYSc2", "space_group": "P4mm", "property": "optical response and colour of a metal", "method": {"name": "r²SCAN", "program": "dft", "known_error": "In our tests on 21 metals, its reflectance near 633 nm missed the measured one by 4 percentage points in the median, but by 19 to 28 in copper, TiN and AuAl₂, and in an earlier test by 38 in VN."}, "notes": ["The spectrum is that of independent particles, without local fields or spin–orbit coupling. The free electrons' damping isn't calculated, but taken as 0.1 eV. The transitions between bands are smeared by 0.1 eV, and their lifetimes, which would smooth peaks and dips, are left out.", "A reflectance is a flat surface's at normal incidence, and the colour is that of its mirror reflection in daylight. They and ε are means over polarisations. The film is free-standing and has that mean ε, and the sunlight is AM1.5G. The sphere is far smaller than the wavelength, and a value for a range is a mean over photon energy.", "These are the figures of the magnetic order that is given, and can change much with that order. The plasma energy and colour can be far off if the moments are false.", "The lowest plasmon is taken as the first energy at which ε₁ rises through zero with an ε₂ under 2, or under 5 if that zero is sharp. The strongest peak of energy loss can lie far higher. Over 8 eV ε₁ often grazes zero, so the plasmon can be many eV wide, and another zero could have counted. Its energy hasn't been tested against measurement.", "The remaining notes are on the crystal's structure and ground state.", "r²SCAN can give a metal moments that are too large, or that the real one lacks, and can choose the wrong order."], "values": {"unscreened_plasma_energy_of_free_electrons_eV": 1.91, "least_unscreened_plasma_energy_over_polarisations_eV": 1.27, "polarisation_of_plasmon_and_onset": "across c", "lowest_plasmon_eV": 11.51, "interband_onset_eV": null, "reflectance_percent": {"450 nm": 47, "550 nm": 55, "633 nm": 57, "650 nm": 57}, "permittivity_at_633_nm": {"ε1": -5.2, "ε2": 15}, "interband_ε2": {"0.5 eV": 30, "0.75 eV": 38, "1 eV": 37, "1.25 eV": 32, "1.5 eV": 24, "2 eV": 14, "3 eV": 7.3, "5 eV": 4.0}, "plasmonic_quality_−ε1/ε2_at_633_nm": 0.35, "colour_CIELAB": {"L*": 79, "a*": -1, "b*": 7, "C*": 7}, "sunlight_absorbed_by_an_opaque_piece_percent": 43, "daylight_through_a_10_nm_film_percent": 35, "width_of_hyperbolic_range_eV": 0.0, "absorption_of_a_small_sphere_in_water_um2_per_um3": {"400 to 700 nm": 28, "700 to 1350 nm": 5.4}, "mean_interband_ε2_from_800_to_2500_nm": 33}, "structure": {"cell": {"a": 3.605, "c": 9.607}, "sites": [["Ca", "1a", 0, 0, 0], ["Y", "1b", 0.5, 0.5, 0.305], ["Sc", "1a", 0, 0, 0.5281], ["Sc", "1b", 0.5, 0.5, 0.7247]], "relaxed_in": "r²SCAN", "starting_structure": "a calculated one from the Alexandria database"}, "ground_state": {"method": "r²SCAN", "program": "dft", "energy_above_hull_meV_per_atom": 105, "magnetic_order": "ferrimagnetic"}, "notes_on_the_results": {"notes": ["The free electrons' plasma energy is 1.91 eV (2.2 across c and 1.3 along c). The plasmon is given for light polarised across c, where the crystal conducts best. That polarisation's ε₁ first rises through zero at 0.28 eV, but with an ε₂ of 25 that is too damped to count as a plasmon. The lowest zero that is sharp, or has little loss, is the plasmon at 11.51 eV.", "Up to 8 eV, the mean ε₂ of the transitions between bands has local peaks of 39 at 0.9 eV and 4.6 at 6.6 eV. For light polarised across c, the ε₂ of the transitions between bands is already over 1 at 0.3 eV, the lowest energy that is looked at, so no onset is given. A clear window, in which it stays under 1 just above the plasmon, is looked for only where the plasmon lies under 5 eV.", "At 633 nm, depending on the polarisation, it reflects 59% across c and 55% along c, a contrast of 4 points.", "The absorption of a small sphere of it in water has no strong, clear peak between 0.5 and 5 eV, but rises to 87 μm² per μm³ by 5 eV. The sphere's plasmon needs ε₁ near −3.5 and a small ε₂.", "From 5.05 eV to 6.06 eV, ε₁ is negative for one polarisation and positive for another, and that is the widest of several such stretches. But to count as hyperbolic it has to be larger in size than ε₂ in both, and no such range is 0.05 eV wide. Within that stretch it comes nearest at 5.48 eV, where ε is −1.1 + 2.8i across c and 0.71 + 3.4i along c."]}, "run_times": {"this_property": ["r²SCAN single point with independent-particle optics (4 atoms, 1,620 k-points, 405-point k-mesh for the optics, 77 bands, k·p interpolation between the k-points, spin-polarised): 3.2 min on 4 vCPUs (Intel Xeon)."]}}